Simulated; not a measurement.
{"formula": "Ag2HgSiTe3Se", "space_group": "Cm", "property": "dielectric response", "method": {"name": "r²SCAN perturbation theory for the field, and r²SCAN+rVV10 finite displacements for the vibrations, at 0 K", "program": "dft"}, "notes": ["In our tests on crystals that have gaps under 1.5 eV and no Pb or Bi, the electronic permittivity was up to 40% off.", "The indices and the reflectance, at normal incidence, hold well below the gap and above the vibrations, and the polarisability is by Clausius and Mossotti's relation. A single permittivity is a mean over directions, and the single index and the reflectance follow from the mean electronic permittivity. The principal indices are listed lowest first, and the birefringence is their spread.", "Tensors have x along a and y in the plane of a and b, and a Born tensor is that of the atom at its site's listed position, with a row for each direction of the field. An element's sites are numbered in the structure's order.", "The listed frequencies are harmonic, at Γ and transverse, with each degenerate set given once. Stability away from Γ wasn't calculated.", "The static permittivity is for a cell that keeps its shape, so it leaves out any part from a piezoelectric strain.", "The values leave out spin–orbit coupling.", "The remaining notes are on the crystal's structure and ground state.", "r²SCAN+rVV10 puts Cu's and Ag's filled d levels too high, so such a compound's gap is typically 0.6 to 1.1 eV too narrow, and can close."], "caution": "Some of these results are doubtful; see the notes after them.", "structure": {"cell": {"a": 8.889, "b": 8.701, "c": 7.447, "beta": 125.55}, "sites": [["Ag", "4b", 0, 0.2259, 0], ["Hg", "2a", 0.4059, 0, 0.4877], ["Si", "2a", 0.9628, 0, 0.532], ["Te", "2a", 0.3158, 0, 0.7897], ["Te", "4b", 0.3719, 0.2748, 0.27], ["Se", "2a", 0.8376, 0, 0.7218]], "relaxed_in": "r²SCAN+rVV10", "starting_structure": "a calculated one from the Open Quantum Materials Database"}, "values": {"static_permittivity": 14.4, "electronic_permittivity": 10.4, "ionic_permittivity": 3.99, "refractive_index": 3.23, "principal_refractive_indices": [2.975, 3.167, 3.522], "birefringence": 0.547, "reflectance_below_the_gap": 0.278, "electronic_polarisability_Å3_per_formula_unit": 42.4, "static_permittivity_tensor": [[13.4, 0, -0.8], [0, 18.2, 0], [-0.8, 0, 11.7]], "electronic_permittivity_tensor": [[9.15, 0, -0.51], [0, 12.4, 0], [-0.51, 0, 9.73]], "born_charges_e": [{"site": "Ag", "mean": 1.11, "tensor": [[0.99, 0.02, -0.19], [-0.16, 1.2, 0.09], [0.17, 0.02, 1.14]]}, {"site": "Hg", "mean": 2.6, "tensor": [[2.51, 0, -0.73], [0, 3.63, 0], [-0.63, 0, 1.66]]}, {"site": "Si", "mean": 2.52, "tensor": [[2.79, 0, 0.32], [0, 2.58, 0], [-0.52, 0, 2.19]]}, {"site": "Te1", "mean": -1.63, "tensor": [[-2.19, 0, 0.07], [0, -1.12, 0], [0.04, 0, -1.57]]}, {"site": "Te2", "mean": -1.76, "tensor": [[-0.98, -0.33, -0.02], [-0.31, -2.97, -0.31], [0.04, -0.06, -1.32]]}, {"site": "Se", "mean": -2.2, "tensor": [[-3.14, 0, 0.76], [0, -1.55, 0], [0.7, 0, -1.92]]}], "infrared_active_frequencies_cm-1": [17, 29, 37, 43, 57, 59, 87, 99, 102, 122, 125, 134, 135, 143, 144, 157, 170, 173, 316, 326, 411], "permittivity_that_each_adds": [0.42, 0.35, 0.23, 0.07, 0.2, 0.1, 0.68, 0.68, 0.16, 0.0, 0.01, 0.01, 0.22, 0.0, 0.15, 0.06, 0.03, 0.06, 0.23, 0.17, 0.16], "other_optical_frequencies_cm-1": [], "highest_polar_longitudinal_frequency_cm-1": 421}, "ground_state": {"method": "r²SCAN+rVV10", "program": "dft", "energy_above_hull_meV_per_atom": 45, "magnetic_order": "none"}, "notes_on_the_results": {"notes": ["The least direct gap is only 0.51 eV in r²SCAN, whose gaps are usually too narrow, so the electronic permittivity and the figures that follow from it may be too large. In our tests r²SCAN's ε∞ was 7% above measurement in GaAs, but 29% in Cu₂O, whose band edge has d states.", "Of the 3.99 that the ions add to the mean permittivity, 0.68 comes from the vibration at 99 cm⁻¹ (kinetic energy 44% Te, 27% Hg and 26% Ag), 0.68 from that at 87 cm⁻¹ (33% Se, 24% Ag, 20% Te and 18% Hg) and 0.42 from that at 17 cm⁻¹ (38% Ag, 32% Hg and 27% Te). The polar vibrations' mean frequency, weighted by what each adds and taken over inverse squares, is 42 cm⁻¹.", "The lowest optical vibration's kinetic energy is 38% Ag, 32% Hg and 27% Te, and the highest one's 83% Si and 15% Se.", "The lowest frequency is too near zero to tell whether the crystal would distort, since for such a vibration a real one under 20 cm⁻¹ can't be told from an imaginary one.", "The remaining notes are on the crystal's structure and ground state.", "The crystal's relaxation moved far from the starting structure."], "on_the_method": {"known_error": "In our tests against measurements, in r²SCAN, electronic permittivities over 5, in transition metals' compounds, were typically 16% too high (12 crystals), and static ones under 20 in those compounds were 13% off (10, mostly measured at room temperature)."}}, "run_times": {"this_property": ["r²SCAN+rVV10 finite-difference Γ-point phonons with their ground state (8 atoms, 180 k-points): 13 s on one H100 GPU.", "r²SCAN DFPT permittivity and Born charges with their ground state (8 atoms, 180 k-points, further k-points of its own for the field's response): 7.1 min on 4 vCPUs (Intel Xeon 6975P-C).", "Together these used 28 vCPU-minutes and 13 s of an H100."]}}